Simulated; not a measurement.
{"formula": "Sr2RhPuO6", "space_group": "P2_1/c", "property": "magnetic ground state among collinear orders", "method": {"name": "r²SCAN+U (U = 1 eV on Pu)", "program": "dft", "known_error": "Our tests don't give its error for the magnetic order of a compound of Np or Pu, and it can choose the wrong order, or give one to a crystal that really has none."}, "notes": ["The moments are spins alone, and a site's is that within a sphere whose radius is about 0.4 of its atom's shortest bond.", "A label such as O1 counts that element's sites, in the structure's order.", "The values with spin–orbit coupling rest on a further run, with no atom moved and the spins started along c. All the others leave it out. A small change in an actinide's spin doesn't show that the coupling matters little.", "The moments on plutonium are the spins alone, without the orbital moment, which opposes the spin and is usually as large or larger. The real moments on plutonium, and their order, may be quite different, or they may vanish."], "caution": "Some of these results are doubtful; see the notes after them.", "structure": {"cell": {"a": 5.784, "b": 5.805, "c": 9.904, "beta": 125.06}, "sites": [["Sr", "4e", 0.2376, 0.0339, 0.7472], ["Rh", "2a", 0, 0, 0], ["Pu", "2d", 0.5, 0, 0.5], ["O", "4e", 0.1685, 0.2213, 0.4601], ["O", "4e", 0.235, 0.7135, 0.4588], ["O", "4e", 0.3214, 0.0193, 0.2441]], "relaxed_in": "r²SCAN+U (U = 1 eV on Pu)", "starting_structure": "a calculated one from the Alexandria database"}, "values": {"magnetic_order": "ferromagnetic", "kind_of_order_is_decided_in_this_method": true, "net_moment_μB_per_formula_unit": 3.0, "magnetisation_T": 0.26, "site_moments_μB": {"Rh": -0.08, "Pu": 2.89, "O1": -0.03, "O2": -0.05, "O3": -0.06}, "with_spin_orbit": {"sizes_of_spin_moments_μB": {"Pu": 2.68}, "net_spin_moment_μB_per_formula_unit": 2.86}, "without_it_on_the_same_k_points": {"sizes_of_spin_moments_μB": {"Pu": 2.89}, "net_spin_moment_μB_per_formula_unit": 3.0}, "list_of_orders": [{"order": "parallel spins", "energy_meV_per_magnetic_atom": 0}, {"order": "spins opposed in half of the Pu–Pu pairs at 5.74 Å, 2/3 at 5.79 Å and all at 5.80 Å", "energy_meV_per_magnetic_atom": 6.8}, {"order": "spins opposed in all of the Pu–Pu pairs at 5.74 Å, 2/3 at 5.79 Å and none at 5.80 Å", "energy_meV_per_magnetic_atom": 8.5}, {"order": "spins opposed in 1/4 of the Pu–Pu pairs at 5.74 Å, 1/6 at 5.79 Å and half at 5.80 Å", "energy_meV_per_magnetic_atom": 11.1}]}, "ground_state": {"method": "r²SCAN+U", "program": "dft", "energy_above_hull_meV_per_atom": 10}, "notes_on_the_results": {"notes": ["By their coarse meshes of k-points, the list's energies can be several meV off.", "This is the lowest state found from ten collinear starts. The list's distances and energies, per Pu, are from rougher runs with fewer k-points, on the structure relaxed from parallel spins. With the full k-points, and relaxed only where that promised a gain, the best other state lies 6.7 meV per Pu higher. The list leaves out further states, from +11.7 up.", "The electrons with a U may settle in several states, and this is the lowest that a search found in this cell."]}}